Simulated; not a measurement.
{"formula": "CdIn2Se4", "space_group": "I-4", "property": "electronic permittivity and Born charges", "method": {"name": "HSE06 perturbation theory, with the ions held, on the structure from r²SCAN+rVV10", "program": "dft", "known_error": "In our tests of HSE06 on 19 crystals without moments, the electronic permittivity was typically 2% from the measured one, and at worst 35% too low."}, "notes": ["The indices and the reflectance, at normal incidence, hold well below the gap and above the vibrations, and the polarisability is by Clausius and Mossotti's relation. A single permittivity is a mean over directions, and the single index and the reflectance follow from the mean electronic permittivity. The principal indices are listed lowest first, and the birefringence is their spread.", "Tensors have x along a and y in the plane of a and b, and a Born tensor is that of the atom at its site's listed position, with a row for each direction of the field. An element's sites are numbered in the structure's order.", "The structure's stability wasn't tested in HSE06.", "The remaining notes are on the crystal's structure and ground state.", "The gap in r²SCAN+rVV10 is typically 20 to 30% too narrow, by our tests."], "caution": "Some of these results are doubtful; see the notes after them.", "structure": {"cell": {"a": 5.881, "c": 11.56}, "sites": [["Cd", "2a", 0, 0, 0], ["In", "2b", 0, 0, 0.5], ["In", "2c", 0, 0.5, 0.25], ["Se", "8g", 0.2245, 0.2673, 0.6377]], "relaxed_in": "r²SCAN+rVV10", "starting_structure": "a calculated one from the Materials Project"}, "values": {"electronic_permittivity": 6.41, "refractive_index": 2.53, "principal_refractive_indices": [2.528, 2.528, 2.54], "birefringence": 0.012, "reflectance_below_the_gap": 0.188, "electronic_polarisability_Å3_per_formula_unit": 30.7, "electronic_permittivity_tensor": [[6.39, 0, 0], [0, 6.39, 0], [0, 0, 6.45]], "born_charges_e": [{"site": "Cd", "mean": 2.23, "tensor": [[2.31, -0.38, 0], [0.38, 2.31, 0], [0, 0, 2.06]]}, {"site": "In1", "mean": 2.8, "tensor": [[2.78, 0.61, 0], [-0.61, 2.78, 0], [0, 0, 2.85]]}, {"site": "In2", "mean": 2.79, "tensor": [[2.64, -0.2, 0], [0.2, 2.64, 0], [0, 0, 3.1]]}, {"site": "Se", "mean": -1.96, "tensor": [[-2.05, -0.42, -0.5], [-0.4, -1.81, 0.37], [-0.49, 0.41, -2.0]]}]}, "ground_state": {"method": "r²SCAN+rVV10", "program": "dft", "energy_above_hull_meV_per_atom": 0, "magnetic_order": "none"}, "notes_on_the_results": {"notes": ["Those differ slightly, which adds to the error of any difference between the runs, and can by itself fail a check.", "The field's k-mesh was a little too coarse. So HSE06's response is corrected by two thirds of the change that r²SCAN shows from that mesh to a converged one, since HSE06's electronic permittivity changed by about that share in our tests. Uncorrected, the mean electronic permittivity is 6.22.", "Where the gap without exact exchange is narrow or closed, as it is here, HSE06's electronic permittivity can be far off."]}, "run_times": {"this_property": ["HSE06 single point (7 atoms, 36 k-points): 20 s on 16 vCPUs (Intel Xeon).", "HSE06 DFPT permittivity and Born charges with their ground state (7 atoms, 36 k-points): 20 min on 16 vCPUs (Intel Xeon).", "r²SCAN DFPT permittivity and Born charges with their ground state (7 atoms, 36 k-points): 3.6 min on 4 vCPUs (Intel Xeon).", "r²SCAN DFPT permittivity and Born charges with their ground state (7 atoms, 128 k-points, 432-point k-mesh for the density and further k-points of its own for the field's response): 7.6 min on 4 vCPUs (AMD EPYC 7R43).", "Together these used 6.3 vCPU-hours."]}}